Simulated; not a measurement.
{"formula": "Gd5Si3C", "space_group": "P6_3/mcm", "property": "electric field gradients and quadrupole couplings", "method": {"name": "r²SCAN", "program": "dft", "known_error": "In our tests on 74 crystals, none a known magnet or with a U, 83 quadrupole couplings lay typically 10% from the measured ones, but small ones can be far off, and in four salts with nearly degenerate d orbitals Fe's Mössbauer splittings were mostly 1.6 to 3 times too large."}, "notes": ["The gradients are for atoms at rest. Vzz is the tensor's principal value of largest size. A coupling is the size of eQVzz/h, for the isotope's tabulated quadrupole moment Q (Stone, IAEA, INDC(NDS)-0833, 2021). A site's number counts its element's sites in the structure's order.", "Spin–orbit coupling is left out, which can move the gradients at and beside Gd. In our tests it moved some heavy elements' by next to nothing, and Bi's in Bi₂Se₃ by over half.", "The gradient at Gd1 and Gd2 is less sure than the known error says: in our tests on three metals, Gd's was 0.4 to 1.6 times the measured one.", "The remaining notes are on the crystal's structure and ground state.", "r²SCAN can choose the wrong magnetic order in a metal."], "caution": "Some of these results are doubtful; see the notes after them.", "structure": {"cell": {"a": 8.574, "c": 6.478}, "sites": [["Gd", "4d", "1/3", "2/3", 0], ["Gd", "6g", 0.2222, 0, 0.25], ["Si", "6g", 0.5887, 0, 0.25], ["C", "2b", 0, 0, 0]], "relaxed_in": "r²SCAN", "starting_structure": "a calculated one from the Open Quantum Materials Database"}, "values": {"sites": {"Gd1": {"Vzz_1e21_V_per_m2": 1.12, "asymmetry": 0.5, "Vzz_axis": "at 39° to its shortest bond (to Si)", "isotope": "155Gd", "quadrupole_coupling_size_MHz": 34.4, "highest_NQR_line_MHz": 17.9}, "Gd2": {"Vzz_1e21_V_per_m2": -15.5, "asymmetry": 0.06, "Vzz_axis": "at right angles to c", "isotope": "155Gd", "quadrupole_coupling_size_MHz": 475, "highest_NQR_line_MHz": 238}, "Si": {"Vzz_1e21_V_per_m2": 5.69, "asymmetry": 0.19}, "C": {"Vzz_1e21_V_per_m2": -0.98, "asymmetry": 0.07}}}, "ground_state": {"method": "r²SCAN", "program": "dft", "energy_above_hull_meV_per_atom": 80, "magnetic_order": "antiferromagnetic", "kind_of_order_is_decided_in_this_method": false}, "notes_on_the_results": {"notes": ["At Si and C, a coarser mesh of k-points may change the gradient by up to a quarter, or by 0.04 × 10²¹ V/m² where it is small.", "The gradients are those of the magnetic state, whose order, uneven filling of the orbitals or slight distortion can give a site a gradient or an asymmetry that the structure's symmetry forbids. Where it makes a site's atoms differ, the largest is given. Vzz runs from −15.5 to −13.5 at Gd2 and from +3.90 to +5.69 at Si. An NQR line leaves out the hyperfine field of that order, which would split it.", "The remaining notes are on the crystal's structure and ground state.", "The magnetic order is undecided, since the lowest states are too close to rank with confidence.", "In its magnetic order, a distortion strains the crystal by up to 0.3% and shifts atoms by up to 0.04 Å, which is averaged out in the structure that is given."]}, "run_times": {"this_property": ["r²SCAN single point with electric field gradients, 2 runs (36 atoms, spin-polarised): 97 s (105 k-points) and 2.9 min (126 k-points) on 16 vCPUs (AMD EPYC)."]}}